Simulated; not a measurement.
{"material": "amorphous SiO₂/largely crystalline HfO₂ with an oxide layer of 75% Ga and 25% Te", "family": "dipole layers between amorphous silica and largely crystalline hafnia", "design": {"dopant": "Te", "codopant": "Ga", "share": 75}, "added_cations_1e14_per_cm2": {"Ga": 5.44, "Te": 1.81}, "method": "Learned potentials made this structure. NEP89 quenched the two films, and PET-MAD relaxed them, and then, with every mass set to 25 u, melted the middle of the stack at 5000 K, held it at 3200 K for 4.5 ps, cooled it to 1400 K in 9 ps and then to 100 K, and relaxed it. r²SCAN at 500 eV (PAW, Γ point, dipole correction) then relaxed it for up to 12 steps, towards 0.12 eV/Å. Atoms tagged 0 stayed where the potentials put them, and those tagged 2 moved as one body. The undoped stacks' and crystalline oxides' values were calculated beforehand in the DFT code, with the same PAW files. A threshold shift is the vacuum step of a blank, which is the same stack with a layer of HfO₂, less this stack's.", "check_against_measurements": "This method missed its check: for six elements, differences between mean shifts were 0.32 V off, where 0.25 was allowed and predicting no change gives 0.44. That supports a large change's direction, and not its size. The other quantities are unchecked. No measured shift was compared for Ga. No measured shift was compared for Te.", "limits": "There is no silicon channel, gate metal or fixed charge, and the layer was put at the interface by hand. The potentials have no explicit long-range electrostatics. PET-MAD's energies favour large dipoles more than r²SCAN's do, so it probably exaggerates differences between layers. The slab's free faces can set its gap. The melt's height is fixed by an assumed volume for each oxide, which the added thickness mostly repeats.", "note": "This is one small glass. Its step scatters from glass to glass by 0.6 to 1.2 V, depending on the layer, so only the mean of many is a prediction. A state's shares are as the DFT code divides it among the atoms, and another division would give other shares.", "zero_of_the_shifts": "The blank only adds HfO₂ to HfO₂, which should shift nothing, yet its vacuum step lies 0.26 ± 0.05 V from that of the stack with no layer, for an unknown cause. So the zero of these shifts is unsure by about that much, and those from the blank were mostly more negative than the measured ones. This layer's mean shift is negative from the blank and positive from the stack with no layer, so the calculation doesn't show which way it moves a threshold.", "threshold_shift_of_all_cells_V": {"mean": -0.071, "standard_error": 0.067, "cells": 128, "mean_from_the_stack_with_no_layer": 0.193}, "r2SCAN": {"vacuum_step_hafnia_less_silica_eV": -0.877, "slab_gap_eV": 3.382, "highest_filled_state_shares": {"Si": 0.0, "O": 0.94, "Hf": 0.04, "Ga": 0.02, "Te": 0.0}, "lowest_empty_state_shares": {"Si": 0.01, "O": 0.49, "Hf": 0.03, "Ga": 0.01, "Te": 0.47}, "threshold_shift_V": -0.749, "largest_force_left_eV_per_angstrom": 0.118, "dopants": {"Ga": {"effective_coordination_number": 4.32, "oxygen_bond_angstrom": 1.878, "share_of_its_oxygens_on_Si": 0.32, "share_of_its_oxygens_on_Hf": 0.72}, "Te": {"effective_coordination_number": 2.94, "oxygen_bond_angstrom": 1.886, "share_of_its_oxygens_on_Si": 0.0, "share_of_its_oxygens_on_Hf": 0.6}}, "Si_O_Si_bridges": 42, "oxygens_on_one_Si": 12, "O_O_bonds": 0}, "structure_from_the_learned_potentials": {"cell_angstrom": [10.5, 10.5, 29.0], "elements": "Si Si O O Si O O Si O Si Si Si O O O O Si Si O O O O Si O O O O O Si O Si O O O O O Si O Si O Si O O O O O O O O O Si O Si Si Si Si O Si O O O O O Si Si O O O O O O Si O O O O O O Hf O O O O O Hf O O Hf O Hf O O Hf O O O Hf Hf O Hf Hf O O Hf O O O O Hf Hf O Hf Hf Hf O O O O Hf O O O O O O O Hf O Hf Hf O O Hf O O O O Hf Hf Hf O Hf O O O Ga O O O O Te Te O Ga O O O O O Ga Ga O Ga O Ga", "tags": "100111101110010111010010101001011010100111000111111010001110000100111010112212212112222221111121121222211212222121211112221111112122212121211122111111111111111111111", "positions_angstrom": [[7.447, 7.262, 13.177], [10.06, 7.42, 6.343], [2.42, 7.739, 7.481], [3.707, 8.145, 9.805], [10.096, 10.24, 13.154], [0.719, 3.421, 9.6], [4.309, 4.46, 9.941], [6.4, 3.985, 6.889], [6.476, 0.551, 11.087], [2.03, 1.171, 12.184], [6.352, 1.117, 18.833], [7.18, 6.887, 6.037], [9.618, 8.591, 7.395], [5.691, 0.203, 14.1], [2.889, 2.609, 8.405], [0.617, 9.296, 9.574], [0.933, 3.742, 11.182], [7.729, 3.871, 9.686], [6.654, 5.325, 5.947], [10.319, 4.667, 11.892], [2.307, 5.9, 5.686], [6.117, 7.909, 5.306], [3.816, 4.971, 11.387], [0.992, 3.598, 6.88], [2.283, 4.564, 11.486], [8.722, 7.001, 5.477], [10.348, 6.996, 10.442], [6.251, 1.048, 8.453], [8.091, 9.01, 7.76], [4.706, 4.267, 12.55], [3.432, 8.661, 8.332], [2.079, 0.585, 10.678], [3.449, 1.577, 12.759], [0.709, 1.144, 8.327], [6.759, 4.224, 10.987], [4.889, 4.062, 7.459], [9.476, 5.859, 11.183], [2.571, 5.163, 8.16], [4.986, 8.916, 5.931], [1.828, 8.143, 11.665], [1.529, 0.07, 9.233], [9.956, 9.215, 11.925], [0.806, 8.001, 5.439], [0.138, 6.085, 7.104], [6.625, 2.439, 6.308], [6.57, 5.862, 13.293], [8.051, 2.244, 9.789], [8.728, 6.648, 12.377], [6.993, 3.234, 13.447], [8.811, 5.049, 9.959], [3.416, 8.049, 11.376], [2.778, 10.134, 8.324], [0.424, 8.412, 10.905], [1.266, 2.675, 8.214], [3.678, 4.028, 8.526], [6.469, 0.862, 6.828], [3.934, 6.548, 11.747], [6.352, 4.391, 12.562], [5.644, 2.659, 18.87], [7.447, 4.266, 8.088], [7.717, 10.283, 6.772], [4.834, 8.659, 7.537], [3.55, 8.438, 5.244], [7.248, 0.75, 9.701], [1.484, 5.181, 6.934], [7.299, 7.582, 7.522], [1.006, 2.417, 12.09], [7.995, 9.814, 9.228], [6.737, 8.374, 12.293], [5.354, 0.035, 5.904], [4.113, 9.193, 12.248], [2.321, 7.546, 5.866], [2.443, 0.796, 20.156], [4.923, 0.584, 19.643], [3.654, 4.274, 23.704], [6.099, 7.768, 23.752], [7.887, 0.967, 15.351], [6.419, 6.016, 21.94], [7.536, 0.768, 22.22], [1.239, 0.163, 13.272], [3.698, 6.013, 21.744], [10.305, 7.975, 19.633], [2.487, 7.781, 20.187], [8.952, 9.516, 21.743], [7.536, 4.267, 22.226], [8.906, 7.768, 23.701], [3.652, 0.769, 23.695], [2.287, 7.765, 22.222], [6.094, 0.763, 23.745], [1.518, 4.323, 18.503], [4.03, 2.977, 15.33], [10.288, 3.072, 17.797], [1.418, 7.708, 18.463], [8.49, 9.881, 17.151], [8.9, 0.77, 23.696], [5.482, 5.313, 18.831], [9.28, 1.361, 16.835], [10.2, 6.016, 23.329], [7.884, 2.184, 18.188], [2.287, 4.267, 22.226], [4.952, 9.514, 23.324], [6.418, 2.518, 21.938], [1.172, 9.516, 21.942], [9.356, 2.691, 19.66], [9.341, 2.984, 15.349], [6.098, 4.263, 23.756], [0.041, 4.285, 19.96], [8.946, 2.521, 21.744], [4.949, 6.014, 23.332], [2.284, 0.768, 22.224], [3.697, 2.524, 21.745], [9.02, 6.136, 19.402], [7.539, 7.766, 22.226], [3.753, 2.337, 19.695], [1.168, 6.015, 21.935], [2.398, 9.575, 18.295], [2.584, 8.044, 14.877], [7.761, 7.688, 20.134], [9.283, 7.982, 16.025], [8.904, 4.274, 23.702], [3.7, 9.514, 21.739], [1.167, 2.516, 21.934], [7.487, 0.468, 19.9], [0.13, 5.892, 18.004], [9.17, 1.006, 12.923], [10.108, 0.751, 19.088], [1.584, 9.779, 15.418], [7.668, 8.048, 14.66], [10.199, 9.515, 23.331], [4.134, 6.387, 19.661], [0.849, 7.764, 23.752], [0.843, 0.768, 23.753], [4.949, 2.516, 23.331], [2.85, 4.216, 20.067], [0.847, 4.264, 23.752], [7.898, 4.251, 20.067], [3.656, 7.767, 23.694], [8.718, 9.222, 19.269], [10.198, 2.517, 23.329], [9.751, 4.651, 16.409], [1.538, 4.371, 16.26], [6.625, 9.945, 15.836], [6.423, 9.515, 21.932], [8.946, 6.018, 21.743], [2.66, 6.09, 18.249], [4.174, 1.312, 14.404], [0.653, 8.406, 16.696], [2.371, 2.42, 18.238], [8.571, 7.569, 17.854], [4.897, 8.135, 19.364], [2.853, 4.352, 14.873], [4.34, 7.48, 14.646], [9.665, 6.221, 15.281], [8.296, 2.168, 14.006], [8.181, 4.968, 17.645], [0.67, 0.673, 16.636], [10.075, 9.484, 14.6], [6.036, 0.394, 17.401], [5.195, 8.428, 16.008], [5.809, 9.929, 12.321], [3.788, 9.535, 19.75], [3.211, 0.27, 15.484], [6.769, 4.125, 18.535], [4.005, 5.744, 15.573], [1.443, 0.709, 18.437]]}, "structure_after_r2SCAN": {"cell_angstrom": [10.5, 10.5, 29.0], "elements": "Si Si O O Si O O Si O Si Si Si O O O O Si Si O O O O Si O O O O O Si O Si O O O O O Si O Si O Si O O O O O O O O O Si O Si Si Si Si O Si O O O O O Si Si O O O O O O Si O O O O O O Hf O O O O O Hf O O Hf O Hf O O Hf O O O Hf Hf O Hf Hf O O Hf O O O O Hf Hf O Hf Hf Hf O O O O Hf O O O O O O O Hf O Hf Hf O O Hf O O O O Hf Hf Hf O Hf O O O Ga O O O O Te Te O Ga O O O O O Ga Ga O Ga O Ga", "tags": "100111101110010111010010101001011010100111000111111010001110000100111010112212212112222221111121121222211212222121211112221111112122212121211122111111111111111111111", "positions_angstrom": [[7.477, 6.996, 13.017], [10.06, 7.42, 6.343], [2.42, 7.739, 7.481], [3.741, 8.05, 9.76], [10.077, 9.871, 13.029], [0.735, 3.358, 9.627], [4.358, 4.408, 9.917], [6.4, 3.985, 6.889], [6.456, 0.417, 11.061], [1.947, 0.989, 12.193], [6.372, 0.379, 18.701], [7.18, 6.887, 6.037], [9.618, 8.591, 7.395], [5.714, -0.163, 13.999], [2.889, 2.609, 8.405], [0.654, 9.195, 9.465], [0.962, 3.574, 11.22], [7.767, 3.735, 9.633], [6.654, 5.325, 5.947], [10.431, 4.604, 11.897], [2.307, 5.9, 5.686], [6.117, 7.909, 5.306], [3.863, 4.797, 11.387], [0.992, 3.598, 6.88], [2.384, 4.251, 11.528], [8.722, 7.001, 5.477], [10.434, 6.795, 10.241], [6.251, 1.048, 8.453], [8.091, 9.01, 7.76], [4.775, 4.073, 12.516], [3.432, 8.661, 8.332], [2.037, 0.505, 10.658], [3.347, 1.378, 12.828], [0.709, 1.144, 8.327], [6.778, 4.029, 10.91], [4.889, 4.062, 7.459], [9.582, 5.709, 11.078], [2.571, 5.163, 8.16], [4.986, 8.916, 5.931], [1.822, 7.975, 11.554], [1.502, 0.032, 9.204], [9.931, 8.945, 11.732], [0.806, 8.001, 5.439], [0.138, 6.085, 7.104], [6.625, 2.439, 6.308], [6.712, 5.556, 13.202], [8.111, 2.12, 9.74], [8.786, 6.526, 12.202], [7.03, 2.912, 13.347], [8.901, 4.832, 9.931], [3.412, 7.888, 11.318], [2.778, 10.134, 8.324], [0.458, 8.226, 10.731], [1.266, 2.675, 8.214], [3.678, 4.028, 8.526], [6.469, 0.862, 6.828], [3.898, 6.378, 11.704], [6.424, 4.104, 12.493], [5.705, 1.921, 18.773], [7.447, 4.266, 8.088], [7.717, 10.283, 6.772], [4.834, 8.659, 7.537], [3.55, 8.438, 5.244], [7.243, 0.678, 9.69], [1.484, 5.181, 6.934], [7.299, 7.582, 7.522], [0.915, 2.242, 12.129], [7.99, 9.76, 9.226], [6.677, 8.076, 12.17], [5.354, 0.035, 5.904], [4.107, 9.016, 12.198], [2.321, 7.546, 5.866], [2.485, 0.06, 19.938], [4.956, -0.174, 19.478], [3.708, 3.513, 23.487], [6.153, 7.007, 23.535], [7.877, 0.469, 15.218], [6.473, 5.255, 21.723], [7.59, 0.007, 22.003], [1.187, -0.124, 13.174], [3.752, 5.252, 21.527], [10.38, 7.289, 19.414], [2.534, 7.025, 19.959], [9.007, 8.755, 21.526], [7.59, 3.506, 22.009], [8.961, 7.007, 23.484], [3.707, 0.008, 23.478], [2.341, 7.004, 22.004], [6.148, 0.003, 23.528], [1.567, 3.603, 18.292], [4.11, 2.496, 15.308], [10.329, 2.424, 17.596], [1.479, 6.989, 18.236], [8.532, 9.259, 16.932], [8.954, 0.009, 23.479], [5.523, 4.531, 18.587], [9.332, 0.762, 16.646], [10.255, 5.255, 23.112], [7.941, 1.511, 18.024], [2.341, 3.506, 22.009], [5.006, 8.753, 23.106], [6.472, 1.757, 21.72], [1.227, 8.756, 21.725], [9.435, 1.998, 19.479], [9.404, 2.409, 15.189], [6.152, 3.502, 23.538], [0.114, 3.586, 19.772], [9.0, 1.76, 21.526], [5.004, 5.254, 23.114], [2.338, 0.007, 22.007], [3.751, 1.763, 21.528], [9.072, 5.43, 19.205], [7.593, 7.005, 22.008], [3.79, 1.604, 19.486], [1.222, 5.254, 21.718], [2.461, 8.849, 18.074], [2.619, 7.48, 14.599], [7.829, 6.95, 19.915], [9.332, 7.436, 15.846], [8.959, 3.513, 23.484], [3.754, 8.753, 21.522], [1.221, 1.756, 21.717], [7.534, -0.275, 19.707], [0.193, 5.212, 17.811], [9.094, 0.59, 12.805], [10.169, 0.066, 18.906], [1.618, 9.192, 15.208], [7.689, 7.715, 14.511], [10.254, 8.754, 23.114], [4.192, 5.611, 19.435], [0.903, 7.003, 23.534], [0.897, 0.007, 23.536], [5.003, 1.756, 23.113], [2.903, 3.476, 19.852], [0.902, 3.503, 23.535], [7.96, 3.528, 19.869], [3.71, 7.006, 23.477], [8.787, 8.513, 19.07], [10.252, 1.756, 23.111], [9.789, 4.082, 16.218], [1.577, 3.75, 16.056], [6.673, 9.396, 15.639], [6.477, 8.754, 21.715], [9.0, 5.257, 21.526], [2.717, 5.358, 18.023], [4.17, 0.846, 14.373], [0.724, 7.747, 16.453], [2.415, 1.702, 18.015], [8.656, 6.922, 17.642], [4.943, 7.365, 19.135], [2.925, 3.807, 14.727], [4.384, 6.93, 14.494], [9.575, 5.645, 15.099], [8.231, 1.726, 13.909], [8.237, 4.31, 17.478], [0.706, 0.006, 16.473], [10.112, 8.982, 14.397], [6.072, -0.264, 17.246], [5.187, 7.9, 15.843], [5.826, 9.677, 12.21], [3.848, 8.769, 19.536], [3.233, -0.309, 15.342], [6.847, 3.365, 18.33], [4.015, 5.235, 15.438], [1.496, -0.015, 18.249]]}, "run_times": ["melt and quench of 2 cells with the learned potential PET-MAD, 64 runs (165 atoms): 2,039 to 6,008 s each on 4 vCPUs (AMD EPYC, Intel Xeon).", "r²SCAN relaxation, 128 runs (165 atoms): 120 to 684 s each on 16 vCPUs (AMD EPYC, Intel Xeon).", "HSE06 single point, 4 runs (165 atoms): 611 to 783 s each on 16 vCPUs (AMD EPYC)."]}